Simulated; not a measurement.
{"formula": "In5I6", "space_group": "C2/m", "property": "Bader charges", "method": {"name": "r²SCAN+rVV10, with Bader's analysis of the density", "program": "our DFT code", "known_error": "In our tests on over 100 crystals, our DFT code's and VASP's mean charges of an element differed by 0.01 e in the median, and by about 0.3 e at most, in perchlorates, where our DFT code's match a calculation with all the electrons."}, "notes": ["Sites are numbered by element in the order of the structure's list, and are given only where an element's atoms differ by 0.05 e or more.", "A Bader charge is not an oxidation state: in a salt it's usually smaller, and in an alloy it also counts how the atoms share the space.", "Our own script averages the atoms' charges, and gives any maximum of the density on a bond between two like atoms of a non-metal or metalloid to those atoms.", "Electrons between the atoms, as in an electride, count as an atom's unless the density has a maximum there.", "The values leave out spin–orbit coupling."], "values": {"mean_charges_e": {"In": 0.67, "I": -0.56}, "charges_of_unlike_sites_e": {"In1": 0.64, "In2": 0.67, "In3": 0.69}, "mean_basin_volumes_Å3": {"In": 28.9, "I": 48.5}}, "structure": {"cell": {"a": 8.104, "b": 14.097, "c": 8.107, "beta": 108.52}, "sites": [["In", "2a", 0, 0, 0], ["In", "4g", 0, 0.3403, 0], ["In", "4h", 0, 0.1657, 0.5], ["I", "4i", 0.2537, 0, 0.7326], ["I", "8j", 0.2518, 0.1678, 0.2531]], "relaxed_in": "r²SCAN+rVV10", "starting_structure": "a calculated one from the Alexandria database"}, "ground_state": {"method": "r²SCAN+rVV10", "program": "our DFT code", "energy_above_hull_meV_per_atom": 79, "magnetic_order": "none"}, "run_times": {"this_property": ["Our DFT code, r²SCAN+rVV10 single point with Bader charges (11 atoms, 6×6×6 k-mesh): 49 s on 16 vCPUs (Intel Xeon)."]}}